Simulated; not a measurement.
{"formula": "MnRhCu2", "space_group": "P4/mmm", "property": "relaxed structure and formation energy", "method": {"name": "r²SCAN", "program": "dft", "known_error": "On magnetic metals in our tests, it missed measured formation enthalpies by 0.08 eV per atom and volumes by 2% on average. Its competing phases and elements may have used any of our builds. Put on one zero, their energies agreed within 0.13 meV per atom in nine of ten, but about one magnetic run in fifty ended in another state."}, "notes": ["A learned potential took the relaxation's first steps, and DFT finished it. No distortion of lower symmetry was looked for, except any that an order of spins or orbitals brings, so the crystal may be unstable against one.", "The hull is built from a list of measured and predicted phases of these elements, in the same method. Most of those were relaxed by a learned potential and then loosely by DFT, which in a few left the potential's cell as it was.", "In our tests the cohesive energies of 22 transition metals missed by 0.4 eV per atom on average, and a compound carries its elements' errors in proportion.", "The states at the Fermi level are averaged over about 0.1 eV.", "The formation energy is relative to antiferromagnetic δ-Mn (lower in r²SCAN than its usual form), fcc Rh and fcc Cu.", "Our list of phases has no other structure of this formula, so none was compared.", "r²SCAN can give a metal moments that are too large, or that the real one lacks, and can choose the wrong order."], "values": {"formation_energy_eV_per_atom": -0.171, "energy_above_hull_meV_per_atom": 38, "cohesive_energy_eV_per_atom": 4.29, "band_gap_eV": 0.0, "states_at_fermi_level_per_eV_per_atom": 0.4, "unenhanced_sommerfeld_coefficient_mJ_per_K2_per_mol_of_atoms": 0.95, "density_g_per_cm3": 9.25, "volume_Å3_per_atom": 12.79, "magnetic_order": "antiferromagnetic", "kind_of_order_is_decided_in_this_method": true, "net_moment_μB_per_formula_unit": 0.0, "dimensions_of_bonding": 3, "is_polar": false, "nearest_neighbours_Å": {"Cu–Cu": 2.58, "Mn–Rh": 2.58}, "neighbours": {"Mn": "4 Rh at 2.58 Å and 8 Cu at 2.65 Å [cuboctahedron]", "Rh": "4 Mn at 2.58 Å and 8 Cu at 2.65 Å [cuboctahedron]", "Cu": "4 Cu at 2.58 Å, 4 Mn at 2.65 Å and 4 Rh at 2.65 Å [cuboctahedron]"}, "shortest_distances_of_other_pairs_Å": {"Mn–Mn": 3.65, "Rh–Rh": 3.65}, "lowest_mixture_of_other_formulas": [{"formula": "MnRh", "space_group": "Pm-3m", "share_of_atoms": 0.5, "formation_energy_eV_per_atom": -0.42, "structure_is_from": "the Materials Project"}, {"formula": "Cu", "share_of_atoms": 0.5}], "energy_above_that_mixture_meV_per_atom": 38}, "structure": {"cell": {"a": 3.647, "c": 3.847}, "sites": [["Mn", "1a", 0, 0, 0], ["Rh", "1c", 0.5, 0.5, 0], ["Cu", "2e", 0, 0.5, 0.5]], "relaxed_in": "r²SCAN", "before_relaxation": {"source": "a calculated one from the Alexandria database", "space_group": "P4/mmm", "cell": {"a": 3.677, "c": 3.873}, "sites": [["Mn", "1a", 0, 0, 0], ["Rh", "1c", 0.5, 0.5, 0], ["Cu", "2e", 0, 0.5, 0.5]]}}, "run_times": {"relaxation_and_ground_state": ["The learned potential PET-OMat, first guess at the structure, which DFT may not use (4 atoms): 9 s on 4 vCPUs (AMD EPYC).", "r²SCAN single point, 8 runs (spin-polarised): from 8 s (4 atoms, 864 k-points, light settings) to 17 s (8 atoms, 432 k-points, light settings) on 4 vCPUs (AMD EPYC), summing to 90 s.", "r²SCAN single point (8 atoms, 1,944 k-points, spin-polarised): 19 s on 16 vCPUs (AMD EPYC).", "r²SCAN relaxation (4 atoms, 686 k-points, spin-polarised, 6 steps): 17 s on 4 vCPUs (AMD EPYC).", "r²SCAN relaxation, 2 runs (spin-polarised, 6 steps): 16 s (8 atoms, 1,944 k-points) and 20 s (4 atoms, 3,888 k-points) on 16 vCPUs (AMD EPYC).", "r²SCAN single point with band energies (8 atoms, 1,944 k-points, bands at 205 k-points, spin-polarised): 22 s on 16 vCPUs (AMD EPYC).", "Together these used 28 vCPU-minutes."]}}